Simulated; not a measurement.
{"formula": "AgAlTeS", "space_group": "Cc", "property": "electric field gradients and quadrupole couplings", "method": {"name": "r²SCAN+rVV10", "program": "dft", "known_error": "In our tests on 74 crystals, 83 quadrupole couplings of various elements lay typically 10% from the measured ones, and within 25% four times in five, though small ones can be far off."}, "notes": ["The gradients are for atoms at rest. Vzz is the tensor's principal value of largest size. A coupling is the size of eQVzz/h, for the isotope's tabulated quadrupole moment Q (Stone, IAEA, INDC(NDS)-0833, 2021).", "Spin–orbit coupling is left out, which can move the gradients at and beside Te. In our tests it moved some heavy elements' by next to nothing, and Bi's in Bi₂Se₃ by over half.", "The remaining notes are on the crystal's structure and ground state.", "r²SCAN+rVV10 puts Cu's and Ag's filled d levels too high, so such a compound's gap is typically 0.6 to 1.1 eV too narrow, and can close."], "caution": "Some of these results are doubtful; see the notes after them.", "values": {"sites": {"Ag": {"Vzz_1e21_V_per_m2": 4.66, "asymmetry": 0.42}, "Al": {"Vzz_1e21_V_per_m2": -0.57, "asymmetry": 0.53, "Vzz_axis": "at 29° to its shortest bond (to S)", "isotope": "27Al", "quadrupole_coupling_size_MHz": 2.02, "highest_NQR_line_MHz": 0.577}, "Te": {"Vzz_1e21_V_per_m2": -20.4, "asymmetry": 0.69}, "S": {"Vzz_1e21_V_per_m2": 4.33, "asymmetry": 0.86, "isotope": "33S", "quadrupole_coupling_size_MHz": 7.26, "highest_NQR_line_MHz": 4.06}}}, "structure": {"cell": {"a": 8.503, "b": 8.535, "c": 6.848, "beta": 125.71}, "sites": [["Ag", "4a", 0, 0.1505, 0], ["Al", "4a", 0.0387, 0.3913, 0.498], ["Te", "4a", 0.1625, 0.1333, 0.746], ["S", "4a", 0.1348, 0.3997, 0.2505]], "relaxed_in": "r²SCAN+rVV10", "starting_structure": "a calculated one from the Open Quantum Materials Database"}, "ground_state": {"method": "r²SCAN+rVV10", "program": "dft", "energy_above_hull_meV_per_atom": 61, "magnetic_order": "none"}, "notes_on_the_results": {"notes": ["By Löwdin's projections, Al's p orbital along the axis of Vzz holds 0.55 electrons, and the two across it 0.59 each on average. These counts move charge from anions to cations, so they compare only between sites with like neighbours, and to about 0.03 electron. In our tests an imbalance of under 0.2 electron followed the gradient poorly.", "Where the asymmetry is near 1, Vzz's sign and axis say little."]}, "run_times": {"this_property": ["r²SCAN+rVV10 single point with electric field gradients (8 atoms, 200 k-points): 22 s on 4 vCPUs (AMD EPYC).", "r²SCAN+rVV10 single point (8 atoms, 200 k-points): 29 s on 4 vCPUs (AMD EPYC).", "Together these used 3.4 vCPU-minutes."]}}